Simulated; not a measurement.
{"formula": "Cr4Ge2CN", "space_group": "P-3m1", "property": "relaxed structure and formation energy", "method": {"name": "r²SCAN", "program": "dft", "known_error": "On magnetic metals in our tests, it missed measured formation enthalpies by 0.08 eV per atom and volumes by 2% on average. Its competing phases and elements may have used any of our builds. Put on one zero, their energies agreed within 0.13 meV per atom in nine of ten, but about one magnetic run in fifty ended in another state."}, "notes": ["A learned potential took the relaxation's first steps, and DFT finished it. No distortion of lower symmetry was looked for, except any that an order of spins or orbitals brings, so the crystal may be unstable against one.", "The hull is built from a list of measured and predicted phases of these elements, in the same method. Most of those were relaxed by a learned potential and then loosely by DFT, which in a few left the potential's cell as it was.", "In our tests the cohesive energies of 22 transition metals missed by 0.4 eV per atom on average, and a compound carries its elements' errors in proportion.", "The states at the Fermi level are averaged over about 0.1 eV.", "A label such as Cr1 counts that element's sites, in the structure's order.", "Our list of phases has no other structure of this formula, so none was compared.", "r²SCAN can give a metal moments that are too large, or that the real one lacks, and can choose the wrong order.", "r²SCAN's large moments on Cr made several metals' volumes over 5% too large in our tests."], "values": {"formation_energy_eV_per_atom": -0.195, "energy_above_hull_meV_per_atom": 45, "cohesive_energy_eV_per_atom": 4.46, "band_gap_eV": 0.0, "states_at_fermi_level_per_eV_per_atom": 0.35, "unenhanced_sommerfeld_coefficient_mJ_per_K2_per_mol_of_atoms": 0.82, "density_g_per_cm3": 6.68, "volume_Å3_per_atom": 11.79, "magnetic_order": "ferrimagnetic", "kind_of_order_is_decided_in_this_method": true, "net_moment_μB_per_formula_unit": 0.38, "dimensions_of_bonding": 3, "is_polar": false, "nearest_neighbours_Å": {"Cr–C": 2.02, "Cr–N": 2.03, "Cr–Ge": 2.61}, "neighbours": {"Cr1": "3 C at 2.02 Å, 3 Ge at 2.61 Å and 9 Cr (3 at 2.69 and 6 at 3.02 Å)", "Cr2": "3 N at 2.03 Å, 3 Ge at 2.64 Å and 9 Cr (3 at 2.70 and 6 at 3.02 Å)", "Ge": "6 Cr (3 at 2.61 and 3 at 2.64 Å) and 6 Ge at 3.02 Å", "C": "6 Cr at 2.02 Å [CCr₆ octahedron, angles 84 to 96°]", "N": "6 Cr at 2.03 Å [NCr₆ octahedron, angles 84 to 96°]"}, "lowest_mixture_of_other_formulas": [{"formula": "Cr3GeC", "space_group": "Cmcm", "share_of_atoms": 0.625, "formation_energy_eV_per_atom": -0.04, "structure_is_from": "the Materials Project"}, {"formula": "CrN", "space_group": "Fm-3m", "share_of_atoms": 0.25, "formation_energy_eV_per_atom": -0.862, "structure_is_from": "the Materials Project"}, {"formula": "Ge", "share_of_atoms": 0.125}], "energy_above_that_mixture_meV_per_atom": 45}, "structure": {"cell": {"a": 3.016, "c": 11.968}, "sites": [["Cr", "2d", "1/3", "2/3", 0.0858], ["Cr", "2d", "1/3", "2/3", 0.4136], ["Ge", "2d", "1/3", "2/3", 0.7522], ["C", "1a", 0, 0, 0], ["N", "1b", 0, 0, 0.5]], "relaxed_in": "r²SCAN", "before_relaxation": {"source": "a calculated one, made by putting other elements into a structure from the Materials Project or the Crystallography Open Database and relaxing it with the learned potential PET-OMat", "space_group": "P-3m1", "cell": {"a": 2.975, "c": 11.762}, "sites": [["Cr", "2d", "1/3", "2/3", 0.0859], ["Cr", "2d", "1/3", "2/3", 0.4185], ["Ge", "2d", "1/3", "2/3", 0.7498], ["C", "1a", 0, 0, 0], ["N", "1b", 0, 0, 0.5]]}}, "notes_on_the_results": {"notes": ["Through its 3 C, Cr1 shares edges with 3 Cr, and corners with 9 Cr (Cr–C–Cr 96 to 180°). Through its 3 N, Cr2 shares edges with 3 Cr, and corners with 9 Cr (Cr–N–Cr 96 to 180°). That count leaves out Ge.", "The formation energy is relative to antiferromagnetic bcc Cr, diamond Ge, graphite and N₂ molecules.", "In its magnetic order, a distortion shifts atoms by up to 0.05 Å, which is averaged out in the structure that is given. Before that averaging, half of Cr2 has 3 N at 2.07 Å and half has 3 N at 1.98 Å."]}, "run_times": {"relaxation_and_ground_state": ["r²SCAN single point, 24 runs: from 6 s (8 atoms, 432 k-points, light settings) to 43 s (8 atoms, 432 k-points, spin-polarised, light settings) on 4 vCPUs (Intel Xeon), summing to 7.1 min.", "r²SCAN single point, 20 runs (spin-polarised): from 7 s (16 atoms, 225 k-points, light settings) to 40 s (16 atoms, 600 k-points) on 16 vCPUs (Intel Xeon), summing to 5.9 min.", "r²SCAN relaxation, 12 runs (spin-polarised): from 13 s (16 atoms, 225 k-points, 8 steps) to 54 s (16 atoms, 338 k-points, 9 steps) on 16 vCPUs (Intel Xeon), summing to 6.5 min.", "r²SCAN single point (8 atoms, 432 k-points, spin-polarised, light settings): 61 s on 4 vCPUs (Intel Xeon).", "r²SCAN relaxation (8 atoms, 432 k-points, spin-polarised, 10 steps): 98 s on 16 vCPUs (Intel Xeon).", "r²SCAN single point with band energies (8 atoms, 1,152 k-points, bands at 298 k-points, spin-polarised): 21 s on 16 vCPUs (Intel Xeon).", "Together these used 4.4 vCPU-hours."]}}